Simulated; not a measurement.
{"formula": "CaMg4Si2", "space_group": "P4_2/mnm", "property": "relaxed structure and formation energy", "method": {"name": "r²SCAN", "program": "dft", "known_error": "On alloys and other crystals with few anions or none in our tests, it missed measured formation enthalpies by 0.05 eV per atom and volumes by 1.5% on average. Its competing phases and elements may have used any of our builds. Put on one zero, their energies agreed within 0.13 meV per atom in nine of ten, but about one magnetic run in fifty ended in another state."}, "notes": ["A learned potential took the relaxation's first steps, and DFT finished it. No distortion of lower symmetry was looked for, except any that an order of spins or orbitals brings, so the crystal may be unstable against one.", "The hull is built from a list of measured and predicted phases of these elements, in the same method. Most of those were relaxed by a learned potential and then loosely by DFT, which in a few left the potential's cell as it was.", "The states at the Fermi level are averaged over about 0.1 eV.", "The formation energy is relative to fcc Ca, hcp Mg and diamond Si.", "Our list of phases has no other structure of this formula, so none was compared."], "values": {"formation_energy_eV_per_atom": -0.237, "energy_above_hull_meV_per_atom": 66, "cohesive_energy_eV_per_atom": 2.85, "band_gap_eV": 0.0, "states_at_fermi_level_per_eV_per_atom": 0.31, "unenhanced_sommerfeld_coefficient_mJ_per_K2_per_mol_of_atoms": 0.74, "density_g_per_cm3": 2.12, "volume_Å3_per_atom": 21.62, "magnetic_order": "none", "dimensions_of_bonding": 3, "is_polar": false, "nearest_neighbours_Å": {"Mg–Si": 2.74, "Ca–Si": 3.26}, "neighbours": {"Ca": "6 Si (4 at 3.26 and 2 at 3.49 Å) and 12 Mg (8 at 3.62 and 4 at 3.72 Å)", "Mg": "3 Si (1 at 2.74 and 2 at 2.75 Å), 6 Mg (1 at 2.92, 4 at 3.09 and 1 at 3.17 Å) and 3 Ca (2 at 3.62 and 1 at 3.72 Å)", "Si": "6 Mg (2 at 2.74 and 4 at 2.75 Å) and 3 Ca (2 at 3.26 and 1 at 3.49 Å)"}, "lowest_mixture_of_other_formulas": [{"formula": "Mg2Si", "space_group": "Fm-3m", "share_of_atoms": 0.429, "formation_energy_eV_per_atom": -0.204, "structure_is_from": "the Materials Project"}, {"formula": "CaMgSi", "space_group": "Pnma", "share_of_atoms": 0.429, "formation_energy_eV_per_atom": -0.503, "structure_is_from": "the Materials Project"}, {"formula": "Mg", "share_of_atoms": 0.143}], "energy_above_that_mixture_meV_per_atom": 66}, "structure": {"cell": {"a": 8.43, "c": 4.258}, "sites": [["Ca", "2a", 0, 0, 0], ["Mg", "8i", 0.1646, 0.5907, 0], ["Si", "4f", 0.2925, 0.2925, 0]], "relaxed_in": "r²SCAN", "before_relaxation": {"source": "a calculated one from the Alexandria database", "space_group": "P4_2/mnm", "cell": {"a": 8.449, "c": 4.282}, "sites": [["Ca", "2a", 0, 0, 0], ["Mg", "8i", 0.1648, 0.5907, 0], ["Si", "4f", 0.2921, 0.2921, 0]]}}, "notes_on_the_results": {"notes": ["The relaxed crystal is itself among the listed phases, one from Alexandria.", "No moments survive from a start with parallel spins."]}, "run_times": {"relaxation_and_ground_state": ["The learned potential PET-MAD, first guess at the structure, which DFT may not use (14 atoms): 9 s on 4 vCPUs (AMD EPYC).", "r²SCAN single point, 4 runs (14 atoms): from 16 s (300 k-points) to 35 s (32 k-points, spin-polarised) on 4 vCPUs, summing to 97 s.", "r²SCAN relaxation (14 atoms, 160 k-points, 6 steps): 11 s on 16 vCPUs (AMD EPYC).", "r²SCAN single point with band energies (14 atoms, 160 k-points, bands at 103 k-points): 11 s on 16 vCPUs (AMD EPYC).", "Together these used 13 vCPU-minutes."]}}